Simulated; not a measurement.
{"formula": "LiY2CrO6", "space_group": "P2_1/c", "property": "band gap", "method": {"name": "HSE06, without phonons or spin–orbit coupling", "program": "dft", "known_error": "In our tests on 44 magnetic insulators of 3d metals, HSE06 missed the measured gap, mostly an edge of absorption, by 0.7 eV on average, and was usually too wide."}, "notes": ["The least direct gap is taken within one spin.", "HSE06's band edges were sought on its k-mesh, at points where the ground state's bands lie at or near their edges, and where its own levels pointed to a narrower gap. So a place that symmetry doesn't fix is usually taken from those bands, and is only rough.", "Coordinates of k are in the reciprocal axes of the conventional cell.", "The remaining notes are on the crystal's structure and ground state.", "r²SCAN+U can choose the wrong magnetic order, or give one to a crystal that really has none."], "values": {"band_gap_eV": 2.07, "gap_type": "indirect", "valence_top_at": "near k = (0.43, 0, −0.25)", "conduction_bottom_at": "Γ", "least_direct_gap_eV": 2.16, "least_direct_gap_at": "Γ", "sizes_of_the_largest_moments_within_atomic_spheres_μB": {"Cr": 0.91}}, "structure": {"cell": {"a": 5.185, "b": 5.562, "c": 8.951, "beta": 124.18}, "sites": [["Li", "2a", 0, 0, 0], ["Y", "4e", 0.2272, 0.0788, 0.7454], ["Cr", "2d", 0.5, 0, 0.5], ["O", "4e", 0.1511, 0.1787, 0.4494], ["O", "4e", 0.2807, 0.7182, 0.4456], ["O", "4e", 0.3616, 0.0339, 0.2571]], "relaxed_in": "r²SCAN+U (U = 1 eV on Cr)", "starting_structure": "a guess, made by putting other elements into a known structure and scaling its cell"}, "ground_state": {"method": "r²SCAN+U", "program": "dft", "energy_above_hull_meV_per_atom": 72, "band_gap_eV": 0.61, "magnetic_order": "ferromagnetic"}, "notes_on_the_results": {"notes": ["Both edges belong to the majority spin."]}, "run_times": {"this_property": ["HSE06 single point with band energies (20 atoms, 36 k-points, bands at 12 k-points, spin-polarised): 2.1 min on 16 vCPUs (Intel Xeon)."]}}